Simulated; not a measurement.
{"formula": "Au3NbSe4", "space_group": "P-43m", "property": "relaxed structure and formation energy", "method": {"name": "r²SCAN+rVV10", "program": "dft"}, "notes": ["A learned potential took the relaxation's first steps, and DFT finished it. No distortion of lower symmetry was looked for, except any that an order of spins or orbitals brings, so the crystal may be unstable against one.", "The values with spin–orbit coupling rest on a further run, with no atom moved. All the others leave it out.", "The hull is built from a list of measured and predicted phases of these elements, in the same method. Most of those were relaxed by a learned potential and then loosely by DFT, which in a few left the potential's cell as it was.", "In our tests the cohesive energies of 22 transition metals missed by 0.4 eV per atom on average, and a compound carries its elements' errors in proportion.", "The formation energy is relative to fcc Au, bcc Nb and trigonal Se.", "Our list of phases has no other structure of this formula, so none was compared."], "caution": "Some of these results are doubtful; see the notes after them.", "values": {"formation_energy_eV_per_atom": -0.318, "energy_above_hull_meV_per_atom": 106, "cohesive_energy_eV_per_atom": 3.95, "band_gap_eV": 0.69, "gap_is_direct": false, "least_direct_gap_eV": 1.11, "density_g_per_cm3": 7.68, "volume_Å3_per_atom": 27.01, "magnetic_order": "none", "formation_energy_with_spin_orbit_eV_per_atom": -0.318, "band_gap_with_spin_orbit_eV": 0.66, "least_direct_gap_with_spin_orbit_eV": 0.88, "dimensions_of_bonding": 3, "is_polar": false, "nearest_neighbours_Å": {"Nb–Se": 2.52, "Au–Se": 2.57}, "neighbours": {"Au": "4 Se at 2.57 Å and 2 Nb at 3.00 Å [AuSe₄ tetrahedron]", "Nb": "4 Se at 2.52 Å and 6 Au at 3.00 Å [NbSe₄ tetrahedron]", "Se": "1 Nb at 2.52 Å and 3 Au at 2.57 Å"}, "lowest_mixture_of_other_formulas": [{"formula": "Au2Nb6Se15", "space_group": "P-1", "share_of_atoms": 0.479, "formation_energy_eV_per_atom": -0.817, "structure_is_by_analogy": true}, {"formula": "AuSe", "space_group": "C2/m", "share_of_atoms": 0.375, "formation_energy_eV_per_atom": -0.088, "structure_is_from": "the Materials Project"}, {"formula": "Au", "share_of_atoms": 0.146}], "energy_above_that_mixture_meV_per_atom": 106}, "structure": {"cell": {"a": 6}, "sites": [["Au", "3c", 0, 0.5, 0.5], ["Nb", "1b", 0.5, 0.5, 0.5], ["Se", "4e", 0.2578, 0.2578, 0.2578]], "relaxed_in": "r²SCAN+rVV10", "before_relaxation": {"source": "a calculated one, made by putting other elements into a structure from the Materials Project or the Crystallography Open Database and relaxing it with the learned potential PET-OMat", "space_group": "P-43m", "cell": {"a": 6.168}, "sites": [["Au", "3c", 0, 0.5, 0.5], ["Nb", "1b", 0.5, 0.5, 0.5], ["Se", "4e", 0.2643, 0.2643, 0.2643]]}}, "notes_on_the_results": {"notes": ["With a gap as narrow as this crystal's, r²SCAN+rVV10 can put the wrong valley lowest, as it does in Ge.", "Through its 4 Se, Au shares edges with 2 Nb, and corners with 8 Au (Au–Se–Au 111°). Through its 4 Se, Nb shares edges with 6 Au.", "The relaxed crystal is itself among the listed phases, one built by analogy with a form of Cu₃NbSe₄.", "No moments survive from a start with parallel spins.", "The band gap is indirect, from R to Γ. The least direct gap lies at Γ.", "At its size, the gap in r²SCAN+rVV10 is typically 20 to 40% too narrow, by our tests, and can be under half the real one."], "on_the_method": {"known_error": "On compounds with a large volume per atom in our tests, it missed measured formation enthalpies by 0.06 eV per atom and volumes by 1.7% on average. Its competing phases and elements may have used any of our builds. Put on one zero, their energies agreed within 0.13 meV per atom in nine of ten, but about one magnetic run in fifty ended in another state."}}, "run_times": {"relaxation_and_ground_state": ["The learned potential PET-MAD, first guess at the structure, which DFT may not use (8 atoms): 16 s on 4 vCPUs (AMD EPYC).", "r²SCAN+rVV10 single point, 3 runs (8 atoms): from 8 s (54 k-points) to 17 s (54 k-points, spin-polarised) on 4 vCPUs (Intel Xeon), summing to 37 s.", "r²SCAN+rVV10 relaxation (8 atoms, 5×5×5 k-mesh, 4 steps): 17 s on 4 vCPUs (Intel Xeon Platinum 8259CL).", "r²SCAN+rVV10 single point with band energies, 2 runs (8 atoms, 5×5×5 k-mesh): 6 s (bands at 34 k-points) and 21 s (bands at 51 k-points) on 4 vCPUs.", "r²SCAN+rVV10+SOC single point with band energies (8 atoms, 54 k-points, bands at 9 k-points): 41 s on 4 vCPUs (Intel Xeon Platinum 8124M).", "Together these used 9.2 vCPU-minutes."]}}